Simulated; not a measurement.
{"material": "amorphous Al₀.₇P₀.₃O₁.₈ on GaN", "family": "amorphous insulators on GaN and silicon carbide", "design": {"channel": "GaN", "host": "Al", "guest": "P", "share": 0.3, "nitrogen": 0}, "what": "one cell of amorphous Al₀.₇P₀.₃O₁.₈", "formula": "Al28O72P12", "method": "Quenched from the melt with the learned potential PET-MAD, which also gave the vibrations, and relaxed with its cell in r²SCAN (our DFT code). The gap with vibrations is from one snapshot, so its difference from the gap at rest is noisy. A gap is at Γ. It passes over one filled level for every 20 anions, and up to as many empty ones that are spread over fewer than ten atoms. The optical permittivity is from r²SCAN in VASP.", "check_against_measurements": {"summary": "Barriers for holes were compared with 18 photoemission values from three groups, mostly of simple oxides on GaN. A change of insulator within one group's values was 0.63 eV off, against 1.03 eV for predicting no change, but among the metal oxides alone it was hardly better than predicting no change. Barriers for electrons failed the same check (1.6 eV off, no better than no change), and oxynitrides, the interface's own dipole and the other properties are unchecked.", "properties": {"barrier for holes": {"bar": "missed, with an error in a change of 0.63 eV, where 0.5 was allowed and predicting no change gives 1.03", "least_change_taken_as_resolved": "0.65 eV"}}, "failed": {"barrier for electrons": "an error in a change of 1.63 eV, against a bar of 0.50 and 1.60 for predicting no change"}}, "caveats": ["The hybrid's gaps of these glasses can miss those of real films by about 2 eV either way. Silica's is 9.9 eV against a measured 8.9 (Afanas'ev and Stesmans, 2000), and MgO's barriers on GaN are 2.3 eV for holes and 0.1 for electrons, against a measured 1.2 and 2.8 (Supardan and colleagues, 2019)."], "caution": "Some of these results are doubtful; see the notes after them.", "quench_ps": 13.8, "partly_crystallised": false, "density_g_cm3": 2.336, "optical_permittivity_zz": 2.201, "gap_ev": {"r2scan": 5.066, "hse06": 6.139, "dielectric_dependent_pbe0": 8.987, "dielectric_dependent_pbe0_with_vibrations": 8.797}, "cations": {"Al": {"anions_around": 4.286, "median_bond_angstrom": 1.779}, "P": {"anions_around": 4.0, "median_bond_angstrom": 1.534}}, "largest_force_left_ev_angstrom": 0.037, "structure_from_learned_potential": {"lattice_angstrom": [[11.751, 0.0, 0.0], [0.0, 11.751, 0.0], [0.0, 0.0, 11.751]], "sites_fractional": [["P", 0.3853, 0.2195, 0.2989], ["Al", 0.7676, 0.2971, 0.9806], ["O", 0.7211, 0.7943, 0.0781], ["Al", 0.2918, 0.934, 0.3381], ["O", 0.5715, 0.4214, 0.6957], ["O", 0.9285, 0.7241, 0.6754], ["P", 0.1113, 0.2746, 0.8293], ["P", 0.8301, 0.0343, 0.9969], ["P", 0.4582, 0.4831, 0.672], ["O", 0.7704, 0.0793, 0.6463], ["Al", 0.891, 0.8192, 0.5677], ["O", 0.9515, 0.7562, 0.4444], ["O", 0.1538, 0.9244, 0.8351], ["O", 0.8223, 0.0103, 0.1261], ["O", 0.7106, 0.6113, 0.7207], ["O", 0.3973, 0.2456, 0.4314], ["O", 0.6289, 0.7504, 0.8831], ["O", 0.6165, 0.9423, 0.2522], ["O", 0.7477, 0.8138, 0.525], ["P", 0.6219, 0.8518, 0.5399], ["O", 0.5476, 0.0725, 0.7344], ["O", 0.3705, 0.0394, 0.8442], ["O", 0.934, 0.9608, 0.5817], ["P", 0.232, 0.9981, 0.1046], ["O", 0.9887, 0.5343, 0.1716], ["Al", 0.0922, 0.2, 0.5967], ["O", 0.3441, 0.8199, 0.8538], ["O", 0.6276, 0.5254, 0.9112], ["O", 0.0718, 0.1502, 0.8351], ["O", 0.1665, 0.0718, 0.5973], ["O", 0.9485, 0.1757, 0.5897], ["Al", 0.4802, 0.0065, 0.1658], ["P", 0.7383, 0.436, 0.3861], ["Al", 0.9361, 0.4664, 0.877], ["O", 0.254, 0.8847, 0.0441], ["O", 0.2614, 0.8594, 0.6633], ["Al", 0.0759, 0.6552, 0.6931], ["Al", 0.2187, 0.9417, 0.5513], ["O", 0.4744, 0.2952, 0.2414], ["Al", 0.5406, 0.8258, 0.3049], ["Al", 0.7171, 0.638, 0.9464], ["P", 0.2325, 0.8303, 0.7874], ["O", 0.4356, 0.4478, 0.5477], ["O", 0.2262, 0.2903, 0.8867], ["O", 0.1217, 0.6469, 0.3032], ["O", 0.8283, 0.1638, 0.9812], ["Al", 0.7057, 0.0522, 0.2091], ["O", 0.7752, 0.4431, 0.2591], ["O", 0.9941, 0.2353, 0.3203], ["Al", 0.0781, 0.0253, 0.9119], ["Al", 0.3737, 0.9316, 0.9525], ["O", 0.3514, 0.0545, 0.0831], ["O", 0.1769, 0.2463, 0.4794], ["O", 0.4308, 0.4017, 0.9831], ["Al", 0.8605, 0.6067, 0.7487], ["Al", 0.6099, 0.2504, 0.1922], ["O", 0.9382, 0.9847, 0.9467], ["Al", 0.3604, 0.3486, 0.8682], ["Al", 0.5902, 0.6953, 0.7413], ["O", 0.4202, 0.096, 0.2833], ["Al", 0.5728, 0.3968, 0.9694], ["O", 0.1893, 0.8527, 0.4278], ["O", 0.1192, 0.3012, 0.7016], ["O", 0.4091, 0.8791, 0.2621], ["O", 0.0258, 0.3484, 0.8911], ["O", 0.8334, 0.0886, 0.4398], ["O", 0.5888, 0.1135, 0.1314], ["O", 0.6716, 0.3248, 0.8721], ["O", 0.3624, 0.4406, 0.7485], ["O", 0.5968, 0.7061, 0.2285], ["Al", 0.8494, 0.4888, 0.1383], ["Al", 0.6258, 0.1013, 0.6107], ["O", 0.1385, 0.0638, 0.0438], ["O", 0.5051, 0.9146, 0.0289], ["O", 0.3672, 0.1539, 0.6565], ["O", 0.4747, 0.6114, 0.6931], ["O", 0.01, 0.5509, 0.7718], ["Al", 0.8602, 0.6488, 0.3902], ["O", 0.4498, 0.2342, 0.8316], ["Al", 0.6874, 0.4524, 0.7821], ["Al", 0.6353, 0.8698, 0.9744], ["O", 0.727, 0.9803, 0.9375], ["Al", 0.2967, 0.1527, 0.5242], ["O", 0.5534, 0.7898, 0.4475], ["Al", 0.8555, 0.219, 0.3625], ["O", 0.7381, 0.5963, 0.1023], ["O", 0.8082, 0.7141, 0.2631], ["O", 0.6574, 0.3377, 0.0835], ["O", 0.1676, 0.7191, 0.7911], ["Al", 0.1062, 0.7243, 0.4343], ["O", 0.2621, 0.2423, 0.2666], ["O", 0.8102, 0.3424, 0.4396], ["P", 0.8706, 0.0751, 0.5649], ["O", 0.2032, 0.9887, 0.2306], ["O", 0.1295, 0.4319, 0.3], ["O", 0.7348, 0.1913, 0.2667], ["O", 0.8335, 0.4468, 0.7667], ["P", 0.0543, 0.5356, 0.2867], ["O", 0.3199, 0.015, 0.4624], ["O", 0.5823, 0.8181, 0.6583], ["Al", 0.5197, 0.3342, 0.4908], ["O", 0.612, 0.4034, 0.3897], ["O", 0.8564, 0.6187, 0.9037], ["Al", 0.1308, 0.285, 0.3387], ["O", 0.6069, 0.9787, 0.5221], ["O", 0.595, 0.2251, 0.5456], ["O", 0.7526, 0.5551, 0.4406], ["P", 0.4324, 0.1241, 0.7669], ["O", 0.8603, 0.4129, 0.0109], ["O", 0.9607, 0.5381, 0.3782], ["P", 0.7143, 0.707, 0.1749], ["O", 0.1313, 0.6579, 0.5597]]}, "structure_after_r2scan": {"lattice_angstrom": [[11.689, 0.117, 0.048], [0.117, 11.713, 0.033], [0.048, 0.033, 11.834]], "sites_fractional": [["P", 0.3858, 0.2192, 0.3014], ["Al", 0.77, 0.2974, 0.983], ["O", 0.7167, 0.7826, 0.0677], ["Al", 0.2894, 0.9368, 0.3366], ["O", 0.5736, 0.421, 0.7013], ["O", 0.9254, 0.7237, 0.6727], ["P", 0.1152, 0.2762, 0.8317], ["P", 0.8301, 0.0312, 0.998], ["P", 0.4592, 0.4823, 0.6764], ["O", 0.7697, 0.0735, 0.6453], ["Al", 0.8906, 0.819, 0.5644], ["O", 0.9506, 0.7582, 0.4403], ["O", 0.1537, 0.929, 0.8341], ["O", 0.8208, 0.0033, 0.1254], ["O", 0.7105, 0.608, 0.7194], ["O", 0.3972, 0.2447, 0.4329], ["O", 0.6288, 0.7539, 0.8759], ["O", 0.6157, 0.9375, 0.2469], ["O", 0.7481, 0.8104, 0.5182], ["P", 0.621, 0.8497, 0.5339], ["O", 0.5467, 0.0635, 0.7295], ["O", 0.3696, 0.0397, 0.843], ["O", 0.9378, 0.9584, 0.5807], ["P", 0.2317, 0.004, 0.1047], ["O", 0.9898, 0.5321, 0.1736], ["Al", 0.0909, 0.2026, 0.6011], ["O", 0.3424, 0.8192, 0.8524], ["O", 0.6286, 0.5302, 0.9159], ["O", 0.0658, 0.1558, 0.8393], ["O", 0.1668, 0.0734, 0.5998], ["O", 0.9474, 0.1744, 0.5976], ["Al", 0.4792, 0.0079, 0.1636], ["P", 0.737, 0.4363, 0.3869], ["Al", 0.9392, 0.4699, 0.8796], ["O", 0.2546, 0.89, 0.0442], ["O", 0.2617, 0.8613, 0.6622], ["Al", 0.0752, 0.6571, 0.6913], ["Al", 0.2166, 0.9424, 0.5497], ["O", 0.4743, 0.2953, 0.244], ["Al", 0.5379, 0.8233, 0.3005], ["Al", 0.7172, 0.6434, 0.9494], ["P", 0.2311, 0.8326, 0.7856], ["O", 0.4356, 0.4461, 0.5537], ["O", 0.2336, 0.2791, 0.8833], ["O", 0.1206, 0.6482, 0.3023], ["O", 0.8279, 0.1614, 0.9853], ["Al", 0.705, 0.0488, 0.2097], ["O", 0.7772, 0.4374, 0.2613], ["O", 0.9933, 0.2385, 0.3191], ["Al", 0.0774, 0.0289, 0.9135], ["Al", 0.3719, 0.9312, 0.9496], ["O", 0.35, 0.0605, 0.0842], ["O", 0.1739, 0.2482, 0.4822], ["O", 0.4321, 0.3969, 0.984], ["Al", 0.8609, 0.6053, 0.7473], ["Al", 0.6102, 0.2497, 0.1924], ["O", 0.9398, 0.9815, 0.9476], ["Al", 0.3653, 0.3439, 0.8693], ["Al", 0.5894, 0.6952, 0.7388], ["O", 0.4214, 0.0952, 0.284], ["Al", 0.5747, 0.4017, 0.9748], ["O", 0.1878, 0.8551, 0.4262], ["O", 0.1199, 0.3032, 0.7046], ["O", 0.4064, 0.8798, 0.259], ["O", 0.0396, 0.3588, 0.8971], ["O", 0.8389, 0.0907, 0.4425], ["O", 0.5893, 0.1138, 0.1318], ["O", 0.6727, 0.3277, 0.8775], ["O", 0.3633, 0.4413, 0.7538], ["O", 0.5942, 0.7028, 0.2239], ["Al", 0.8525, 0.4821, 0.1411], ["Al", 0.6255, 0.097, 0.6073], ["O", 0.1367, 0.0692, 0.0435], ["O", 0.5034, 0.9161, 0.0261], ["O", 0.3669, 0.1548, 0.6565], ["O", 0.4735, 0.6115, 0.694], ["O", 0.0113, 0.5523, 0.7699], ["Al", 0.8562, 0.6536, 0.3892], ["O", 0.4566, 0.2305, 0.8277], ["Al", 0.6896, 0.4535, 0.7862], ["Al", 0.6334, 0.8709, 0.9685], ["O", 0.7281, 0.9791, 0.9373], ["Al", 0.2954, 0.153, 0.526], ["O", 0.5529, 0.7891, 0.4425], ["Al", 0.8546, 0.2196, 0.3624], ["O", 0.7422, 0.5904, 0.1055], ["O", 0.805, 0.7184, 0.2605], ["O", 0.6597, 0.3392, 0.0872], ["O", 0.1642, 0.7233, 0.7886], ["Al", 0.1059, 0.7265, 0.432], ["O", 0.2618, 0.2431, 0.2705], ["O", 0.8085, 0.342, 0.4432], ["P", 0.873, 0.0743, 0.5668], ["O", 0.201, 0.9935, 0.2298], ["O", 0.1315, 0.4336, 0.3053], ["O", 0.7342, 0.1873, 0.2684], ["O", 0.8369, 0.4445, 0.772], ["P", 0.0538, 0.5371, 0.2884], ["O", 0.317, 0.0161, 0.4606], ["O", 0.5812, 0.8154, 0.6514], ["Al", 0.5186, 0.3333, 0.4912], ["O", 0.6101, 0.4054, 0.3918], ["O", 0.856, 0.6188, 0.9023], ["Al", 0.1294, 0.2865, 0.3421], ["O", 0.6069, 0.9776, 0.5165], ["O", 0.5952, 0.2236, 0.5463], ["O", 0.7492, 0.5575, 0.436], ["P", 0.4335, 0.1216, 0.7645], ["O", 0.8643, 0.41, 0.013], ["O", 0.9583, 0.5411, 0.3783], ["P", 0.7132, 0.7025, 0.1725], ["O", 0.1302, 0.6618, 0.5582]]}, "notes_on_the_results": {"known_limit": "Against 12 measured cases on GaN and SiC, ten of this method's conduction edges were within about 0.8 eV, as often high as low. MgO's was about 3 eV too low, and that of an oxide of Al and Ti 1.5 eV too high. So a change in the barrier for electrons between insulators was no better than predicting none. "}, "run_times": ["r²SCAN and HSE06 on the channel's crystal in our DFT code (4 atoms): 11 s on 16 vCPUs (Intel Xeon).", "melt, quench and vibrations of the glass with PET-MAD, 6 runs (112 atoms): 2,508 to 2,716 s each on 4 vCPUs (AMD EPYC).", "r²SCAN relaxation of the glass in our DFT code, 6 runs (112 atoms): 93 to 296 s each on 16 vCPUs (AMD EPYC, Intel Xeon).", "levels of the glass in our DFT code, once with HSE06 and twice with dielectric-dependent PBE0, 6 runs (112 atoms): 156 to 320 s each on 16 vCPUs (AMD EPYC).", "melt and quench of the insulator on the channel with PET-MAD, 10 runs (300 atoms): 800 to 1,832 s each on 16 vCPUs (AMD EPYC, Intel Xeon).", "r²SCAN relaxation of the stack in our DFT code, 10 runs (390 atoms): 252 to 470 s each on 16 vCPUs (AMD EPYC, Intel Xeon)."]}